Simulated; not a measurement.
{"formula": "KGdGeS4", "space_group": "P2_1", "property": "magnetic ordering temperature, exchange couplings and magnons", "method": {"name": "r²SCAN+rVV10 fit to collinear orders' energies, with a classical Monte Carlo", "program": "The DFT code and UppASD 6.0.2", "known_error": "Our tests had too few crystals with such spins to give its error."}, "notes": ["These values belong to the calculated collinear order, which may well not be the real one, and another order would have others.", "The couplings are from the energies of collinear orders, with the relaxed crystal held. 15 runs were made, in cells of up to 28 atoms. The k-meshes have 12 to 24 points.", "The Curie–Weiss temperature is much rougher than an ordering temperature, and can have the wrong sign where couplings compete.", "A coupling's neighbours are the number of such pairs that an atom of its first site has, on average.", "With the same couplings, quantum spins S would have mean-field and Curie–Weiss temperatures (S + 1)/S times as large as these classical ones.", "The model leaves out the spins' dipolar energy, which matters where they order at a few kelvin.", "The remaining notes are on the crystal's structure and ground state.", "The gap in r²SCAN+rVV10 is typically 20 to 30% too narrow, by our tests.", "r²SCAN+rVV10 can choose the wrong magnetic order, or give one to a crystal that really has none."], "caution": "Some of these results are doubtful; see the notes after them.", "values": {"neel_temperature_K": 0.39, "mean_field_temperature_K": 1.1, "curie_weiss_temperature_K": -1.0, "model_keeps_the_order": true, "magnon_bandwidth_meV": 0.097, "fastest_magnon_speed_km_per_s": 0.046, "mean_spins_with_what_they_induce_μB": {"Gd": 7.0}, "chief_couplings": [{"pair": "Gd–Gd", "distance_Å": 4.38, "neighbours": 2, "spins": "opposed", "J_meV": -0.11}, {"pair": "Gd–Gd", "distance_Å": 5.11, "neighbours": 2, "spins": "opposed", "J_meV": -0.03}, {"pair": "Gd–Gd", "distance_Å": 6.5, "neighbours": 2, "spins": "parallel", "J_meV": 0.03}, {"pair": "Gd–Gd", "distance_Å": 6.66, "neighbours": 2, "spins": "parallel", "J_meV": -0.02}]}, "structure": {"cell": {"a": 6.497, "b": 6.655, "c": 8.528, "beta": 107.82}, "sites": [["K", "2a", 0.2378, 0, 0.437], ["Gd", "2a", 0.2701, 0.0151, 0.9472], ["Ge", "2a", 0.2788, 0.4811, 0.1794], ["S", "2a", 0.0785, 0.4787, 0.3428], ["S", "2a", 0.0707, 0.4206, 0.9252], ["S", "2a", 0.4726, 0.7418, 0.7749], ["S", "2a", 0.4847, 0.7519, 0.2085]], "relaxed_in": "r²SCAN+rVV10", "starting_structure": "a calculated one from the Materials Project"}, "ground_state": {"method": "r²SCAN+rVV10", "program": "dft", "energy_above_hull_meV_per_atom": 0, "magnetic_order": "antiferromagnetic", "kind_of_order_is_decided_in_this_method": false}, "notes_on_the_results": {"notes": ["They are fitted to E = −Σ J e·e over pairs of unit vectors, so a positive J favours parallel spins. There are 6 couplings, out to 8.5 Å, which take in those of longer bonds. Of the couplings, 2 are too small to tell from none, and taken as none. The fit misses the energies by 0.00 meV per spin, where those energies span 0.29 meV per spin.", "All of one atom's couplings add up to: Gd +0.29 meV. In such a sum each counts as positive where it favours this order. In the model, parallel spins lie 0.28 meV per spin above this order, with the structure held.", "In the model this order is stable against every small turn, so no spiral, canting or other order lies lower.", "In one direction its order has next to no stiffness, since its layers or chains are hardly coupled or since couplings cancel, and a lone layer or chain of such spins never quite orders. So the Monte Carlo's figure is only an estimate: the temperature at which the order spreads across the finite sample that was simulated, or across one of its layers. Whether and where the real crystal orders would depend on its anisotropy and on quantum fluctuations, which are left out.", "The magnons are from linear spin-wave theory without anisotropy. The long waves' speed in the slowest direction couldn't be settled.", "The remaining notes are on the crystal's structure and ground state.", "The magnetic order is undecided, since the lowest states are too close to rank with confidence.", "The gap depends on the order: in r²SCAN+rVV10 and on the same k-points, another state, with a net moment of 7.0 μB per formula unit, has a gap that is 0.08 eV narrower."]}, "run_times": {"this_property": ["r²SCAN+rVV10 single point, 14 runs (spin-polarised): from 9 s (28 atoms, 12 k-points) to 23 s (28 atoms, 18 k-points) on 16 vCPUs (AMD EPYC), summing to 4.0 min.", "r²SCAN+rVV10 single point (14 atoms, 24 k-points, spin-polarised): 22 s on 4 vCPUs (AMD EPYC).", "UppASD, classical Heisenberg Monte Carlo temperature scan with the model's ground state and spin waves (2 spins and 8 couplings per cell, supercells of some thousands of spins): 18 s on 16 vCPUs (Intel Xeon).", "Together these used 70 vCPU-minutes."]}}